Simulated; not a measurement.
{"formula": "BaOsO3", "space_group": "Pm-3m", "property": "Mössbauer parameters", "of": {"nucleus": "189Os"}, "method": {"name": "r²SCAN", "program": "dft", "known_error": "These runs use the DFT code's usual PAW data, as the ground state did."}, "notes": ["The parameters are for atoms at rest. Velocities are for the γ ray of 36.2 keV. The coupling is eQVzz, for the ground level's tabulated quadrupole moment Q of +860 mb (Stone, IAEA, INDC(NDS)-0833, 2021).", "The hyperfine field rests on the calculated magnetic order, leaves out its orbital and dipolar parts, which can be as large, and isn't given as a value. It has hardly been tested at this nucleus, and may be several times off.", "The isomer shift is against a source of ¹⁸⁹Ir, from the density at the nucleus by a straight line that is fitted to the measured shifts of 5 sites. So few sites, none of them in an alloy, make the known error itself unsure, and three of them are complex ions, which we calculated in salts of our own choice. We haven't compared this nucleus's calculated couplings with measured ones.", "Spin–orbit coupling is left out, which can move the gradients at and beside Os. In our tests it moved some heavy elements' by next to nothing, and Bi's in Bi₂Se₃ by over half.", "The gradients are those of the magnetic state, whose order, uneven filling of the orbitals or slight distortion can give a site a gradient or an asymmetry that the structure's symmetry forbids.", "The gradient at Os depends on how its open d shell is filled, which spin–orbit coupling, left out here, can change. In our tests on four salts of Fe with nearly degenerate d orbitals, the splittings were mostly 1.6 to 3 times too large.", "The remaining notes are on the crystal's structure and ground state.", "A real form can lie above another if it is made at high pressure or temperature. DFT can also misrank two forms, as r²SCAN puts rutile above anatase, and hcp Co above bcc.", "Without a U, r²SCAN can turn an insulating oxide or halide with moments into a metal.", "The magnetic orders were compared without spin–orbit coupling, which is strong on Os, and can change which is lowest.", "r²SCAN can give a metal moments that are too large, or that the real one lacks, and can choose the wrong order."], "caution": "Some of these results are doubtful; see the notes after them.", "structure": {"cell": {"a": 4.027}, "sites": [["Ba", "1a", 0, 0, 0], ["Os", "1b", 0.5, 0.5, 0.5], ["O", "3c", 0, 0.5, 0.5]], "relaxed_in": "r²SCAN", "starting_structure": "a calculated one from the Materials Project"}, "values": {"sites": {"Os": {"isomer_shift_mm_per_s": 1.45, "quadrupole_coupling_mm_per_s": -1.45, "contact_hyperfine_field_T": null}}}, "ground_state": {"method": "r²SCAN", "program": "dft", "energy_above_hull_meV_per_atom": 96, "magnetic_order": "antiferromagnetic"}, "notes_on_the_results": {"notes": ["At Os, a coarser mesh of k-points changes the quadrupole coupling by 0.49 mm/s.", "So its gradient, in 10²¹ V/m², isn't given as a value: Vzz = −2.03 along ⟨100⟩ (towards a neighbouring O) and η = 0.", "At Os the calculation gives a contact hyperfine field of size 73.4 T.", "By Löwdin's projections in the DFT code, Os's d orbitals hold 6.06 electrons, and dxy + dx²−y² − (dxz + dyz)/2 − dz² is +0.08, with z along the axis of Vzz. These counts move charge from anions to cations, so they compare only between sites with like neighbours, and to about 0.03 electron. A positive imbalance makes Vzz more positive, but uneven p orbitals, which aren't counted, often outweigh it.", "The structure's symmetry would allow no gradient at Os, but the magnetic order, or a distortion too slight to be shown, breaks that symmetry.", "The remaining notes are on the crystal's structure and ground state.", "Another structure of this formula, one built by analogy with a form of BaRuO₃, in space group P6_3/mmc, lies 46 meV per atom below the crystal.", "In its magnetic order, a distortion strains the crystal by up to 1.2%, which is averaged out in the structure that is given.", "Spin–orbit coupling takes the ground state's density of states at the Fermi level from 0.20 to 0.41 per eV per atom.", "By the formula's charges, its Os has four 5d electrons, and in an octahedron spin–orbit coupling usually leaves such an ion with no moment (J = 0). So the real crystal may well have no moments on Os, and no order of them. In our tests K₂OsBr₆ and Ba₂YIrO₆ kept their moments even with the coupling, though both are really non-magnetic (Warzanowski et al., doi:10.1103/PhysRevB.108.125120, 2023; and Hammerath et al., arXiv:1707.06027, 2017)."]}, "run_times": {"this_property": ["r²SCAN single point with electric field gradients (20 atoms, 726 k-points, spin-polarised): 2.7 min on 4 vCPUs (Intel Xeon).", "r²SCAN single point with electric field gradients on a coarser k-mesh as a check (20 atoms, 324 k-points, spin-polarised): 71 s on 4 vCPUs (Intel Xeon).", "r²SCAN single point (20 atoms, 432 k-points, spin-polarised): 24 s on 16 vCPUs (AMD EPYC).", "Together these used 22 vCPU-minutes."]}}